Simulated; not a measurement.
{"step": "Ni(CH3N(CH3)CH2C(CH3)O)* → Ni* + CH3N(CH3)CH2C(CH3)O*", "face": "Ni(111)", "about": "Part of a network of reactions for the thermal atomic layer deposition of Ni on itself. The slab was cut from the crystal at rev-vdW-DF2's lattice (a = 3.497 Å), and is 6.1 Å thick, with its lowest 50% of atoms held. It's a magnet in rev-vdW-DF2, with up to 0.7 μB on an atom, and the learned potentials that proposed its structures take no spin. In rev-vdW-DF2's tests of this slab with Cl, CO and an adatom, a finer k-mesh than the energies' moved an energy of adsorption by up to 0.01 eV (0.8%), a wider cell (where the site was the same) by 0.007 eV (0.4%), and more held layers by 0.01 eV (0.6%), where the percentages are of those energies' mean size. r²SCAN+rVV10 makes the clean slab a stronger magnet than rev-vdW-DF2 does (0.81 μB an atom against 0.65), and can stand apart on it: counted from CH₄ and H₂, it puts a C atom 0.48 eV higher, against at most 0.13 on the pure metals without spin.", "method": "Plane-wave PAW DFT in our DFT code. rev-vdW-DF2 made the structures and vibrations, from starts that learned potentials proposed, and r²SCAN+rVV10, optB88-vdW and RPBE are single points on those structures. optB88-vdW is close kin to rev-vdW-DF2, so their agreement shows little, and RPBE has no dispersion, so it binds large fragments too weakly. A star marks what is adsorbed. Each fragment is alone in its cell on a clean face, where a film that grows is crowded and rough. Energies are electronic, with no zero-point energy unless they say so. The slab is Ni64, with its lowest 32 atoms held, in a cell of 0.85 nm² by 22.5 Å, with a dipole correction. Its k-mesh is 2×2 shifted for structures and 3×3 shifted for energies, which are extrapolated from a Gaussian smearing of 0.2 eV. Each energy had a search for lower electronic states. rev-vdW-DF2's also tested for a magnet, and the other methods have spin only where it found one. Wavenumbers are with the slab held still, so by the reduced mass the stretch of a bond to one of its atoms is too low, by up to about half where that atom is much the lighter. Reactants and products are each at their lowest found, and apart, from runs that aren't among those timed here. Atoms count as bonded within 1.22 times the sum of their covalent radii plus 0.1 Å, and hollows of different stacking aren't told apart.", "search": "The learned potential PET-MAD began 32 scans, and refined the lowest, which it also tried at 24 other places. Another learned potential climbed from 32 copies of the lowest tops. DFT tried 1 of the lowest paths, and a lower one may exist. Moves between sites and conformers are taken to be faster than the step. One calculator jumped between all these structures, which is the likely cause of any warning on its trajectory's energy.", "known_errors": ["Against 15 barriers of small molecules on Ru, Rh, Ir and NiAl, derived from measurements (three are those of functionals that match molecular beams, one of them RPBE), the mean absolute error was 0.41 eV (46% of the mean size) in rev-vdW-DF2, 0.50 (55%) in r²SCAN+rVV10, 0.35 (39%) in optB88-vdW and 0.16 (18%) in RPBE. On average rev-vdW-DF2 put the 7 from the gas 0.56 eV (77%) too low, the 5 splittings on the surface 0.29 eV (31%) too low and the 3 recombinations 0.28 eV (22%) too high. In rev-vdW-DF2, 29 differences between them of over 0.2 eV (0.87 on average) were 58% off, and 86% had the right sign. So rev-vdW-DF2 missed our pass mark (0.2 eV and 25%, with differences under 50% off and 85% right in sign). RPBE met it. Trends between faces are barely tested. No measured case had a halogen, a precursor or a large ligand, or was on Mo or a silicide.", "In all 26 whole reactions that were checked against tabulated enthalpies (of metal halides, carbonyls and RuO₄), all four methods put the way from the gaseous precursor to the film too far uphill, by a mean 1.6 to 1.9 eV a molecule (47% to 57% of the mean size). Their spread doesn't show this error, and how it's shared among the steps is unknown.", "A random 162 steps were searched again on PET-MAD alone, about three times as hard and from another seed. In rev-vdW-DF2 its top was over 0.1 eV lower (about 14% of a typical barrier) in 24, and that much higher in 11. Only 10 of the lower ones were converged saddles that lead to the products, and those were at most 0.5 eV lower.", "As a test of the program alone, VASP made r²SCAN+rVV10 single points on the same structures for 1099 steps of smaller fragments without spin. Its barriers differed from our DFT code's by a mean 0.004 eV (0.6% of their mean size), and by at most 0.03."], "outcome": "The top is a saddle that was converged on DFT's forces, with a negative curvature along its mode. DFT relaxations from its two sides gave the structures before and after it. Those could stop at 0.05 eV/Å, so either may be a shelf and no true minimum.", "top_above_the_reactants_eV": {"rev-vdW-DF2": 0.68, "r²SCAN+rVV10": 0.35, "optB88-vdW": 0.71, "RPBE": 1.53, "range": "1.18 eV, 144% of their mean size (0.36 eV without RPBE)"}, "reaction_energy_eV": {"rev-vdW-DF2": 0.37, "r²SCAN+rVV10": 0.16, "optB88-vdW": 0.4, "RPBE": 1.12, "range": "0.96 eV, 187% of their mean size (0.24 eV without RPBE)", "signs": "agree"}, "rates": {"about": "By transition-state theory, at kT/h over the highest in free energy of the top and the two sides, with no tunnelling, diffusion or count of equivalent paths. Where two fragments meet, a constant is per site, and is to be multiplied by both coverages. The adsorbate's atoms vibrate harmonically on a rigid slab, with imaginary modes and those under 50 cm⁻¹ raised to that, which understates the entropy of what is loosely bound.", "°C": [200, 300, 400], "forward": {"rev-vdW-DF2_zero_point_change_to_the_top_eV": -0.01, "rev-vdW-DF2_prefactor_over_the_top_at_300_°C_per_s": "6.2e+10", "log10_rate_constant_per_s": {"rev-vdW-DF2": [3.7, 4.9, 5.8], "r²SCAN+rVV10": [7.2, 7.8, 8.2], "optB88-vdW": [3.4, 4.7, 5.6], "RPBE": [-5.4, -2.6, -0.6], "range": [12.6, 10.4, 8.8], "range_without_RPBE": [3.8, 3.1, 2.6]}}, "backward": {"rev-vdW-DF2_zero_point_change_to_the_top_eV": -0.01, "rev-vdW-DF2_prefactor_over_the_top_at_300_°C_per_s": "2.4e+12", "log10_rate_constant_per_s": {"rev-vdW-DF2": [9.2, 9.7, 10.1], "r²SCAN+rVV10": [10.4, 10.8, 11.0], "optB88-vdW": [9.2, 9.8, 10.2], "RPBE": [8.1, 8.9, 9.4], "range": [2.3, 1.9, 1.6], "range_without_RPBE": [1.2, 1.1, 0.9]}}}, "in_rev-vdW-DF2": {"apart": {"Ni(CH3N(CH3)CH2C(CH3)O)*": "Ni to 3 Ni", "Ni*": "Ni to 3 Ni", "CH3N(CH3)CH2C(CH3)O*": "C to 1 Ni; O to 2 Ni; N to 1 Ni"}, "along_the_path": {"before": {"eV_against_the_top_on_the_structures_mesh": -0.42, "parting_Ni1–O7_Å": 1.89, "bonded": "Ni to 4 Ni; C to 1 Ni; O to 1 Ni; N to 1 Ni"}, "top": {"eV_against_the_top_on_the_structures_mesh": 0.0, "parting_Ni1–O7_Å": 2.56, "bonded": "Ni to 3 Ni; C to 1 Ni; O to 2 Ni; N to 1 Ni"}, "after": {"eV_against_the_top_on_the_structures_mesh": -0.08, "parting_Ni1–O7_Å": 3.33, "bonded": "Ni to 3 Ni; C to 1 Ni; O to 2 Ni; N to 1 Ni"}}, "at_the_top": {"bonds_to_the_slab_Å": {"Ni1–Ni(s)": [2.24, 2.25, 2.49], "C6–Ni(s)": [1.96], "O7–Ni(s)": [2.03, 2.06], "N11–Ni(s)": [2.11]}, "own_bonds_Å": {"C2–C6": 1.52, "C6–O7": 1.4, "C6–C8": 1.53, "C8–N11": 1.48, "N11–C12": 1.48, "N11–C16": 1.49}, "bader_charge_e": -0.45, "bader_charges_e": {"Ni1": 0.11, "C2": -0.0, "C6": 0.41, "O7": -1.02, "C8": 0.3, "N11": -0.92, "C12": 0.28, "C16": 0.27}, "work_function_eV": {"clean": 5.33, "with_it": 3.75}, "d_band_centre_of_the_bonded_atoms_when_clean_eV": -1.46, "moment_of_the_cell_μB": {"clean": 41.45, "with_it": 41.73}, "largest_move_of_a_slab_atom_Å": 0.22, "wavenumbers_cm-1": "24i 86 96 104 132 161 179 208 217 222 239 253 280 292 334 349 381 459 482 522 557 767 832 897 918 981 989 1016 1060 1075 1127 1138 1163 1214 1268 1330 1343 1374 1388 1396 1410 1412 1416 1423 1432 1440 2805 2856 2872 2878 2904 2956 2959 2978 3000 3005 3044", "structure_Å": "Ni1 0.00 0.00 1.75; C2 -0.15 -3.91 2.74; H3 -0.27 -4.99 2.89; H4 -0.13 -3.40 3.72; H5 -1.04 -3.54 2.19; C6 1.13 -3.59 1.98; O7 1.25 -2.23 1.67; C8 2.30 -4.18 2.78; H9 2.22 -3.83 3.84; H10 2.16 -5.27 2.78; N11 3.68 -3.90 2.31; C12 4.58 -4.89 2.94; H13 4.32 -5.90 2.58; H14 5.62 -4.68 2.64; H15 4.50 -4.85 4.04; C16 4.11 -2.56 2.81; H17 3.42 -1.78 2.47; H18 4.13 -2.58 3.92; H19 5.12 -2.35 2.44; Ni(s) -0.05 -1.88 0.11; Ni(s) -1.36 0.23 -0.03; Ni(s) 1.28 0.26 -0.08; Ni(s) 1.17 -4.14 0.10; Ni(s) 2.44 -1.92 0.06; Ni(s) 3.71 -4.08 0.21"}}, "run_times": ["a search for a fragment's poses with the learned potential PET-MAD (83 atoms): 461 s on 16 vCPUs (AMD EPYC).", "a search for a step's saddles with the learned potential PET-MAD (83 atoms): 1,202 s on 16 vCPUs (AMD EPYC).", "rev-vdW-DF2 search for a saddle and its ends in our DFT code, with the learned potential PET-MAD choosing the steps (83 atoms): 591 s on 16 vCPUs (AMD EPYC).", "rev-vdW-DF2 relaxation of a slab in our DFT code (64 atoms): 78 s on 16 vCPUs (AMD EPYC).", "rev-vdW-DF2 single point on a slab in our DFT code, with a search for lower electronic states, 3 runs (64 to 83 atoms): 145 to 169 s each on 16 vCPUs (AMD EPYC, Intel Xeon).", "r²SCAN+rVV10 single point on a slab in our DFT code, with a search for lower electronic states, 2 runs (64 to 83 atoms): 550 to 678 s each on 16 vCPUs (AMD EPYC, Intel Xeon).", "optB88-vdW single point on a slab in our DFT code, with a search for lower electronic states, 2 runs (64 to 83 atoms): 158 to 226 s each on 16 vCPUs (AMD EPYC).", "RPBE single point on a slab in our DFT code, with a search for lower electronic states, 2 runs (64 to 83 atoms): 316 to 320 s each on 16 vCPUs (Intel Xeon).", "searches for saddles and their ends with a learned potential, and not DFT (83 atoms): 20 s on one shared H100.", "rev-vdW-DF2 force constants of an adsorbate by finite differences in our DFT code, 4 runs (83 atoms): 585 to 1,228 s each on 16 vCPUs (AMD EPYC, Intel Xeon)."]}